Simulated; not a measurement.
{"formula": "Sr4BiSbO", "space_group": "I4mm", "property": "surface energy and band edges", "of": {"face": "(0 0 1)", "terminations": ["Sr, with Sb at 0.46 Å beneath it as cut", "Sr, with Bi at 0.65 Å beneath it as cut"]}, "method": {"name": "r²SCAN+rVV10 on a slab", "program": "dft"}, "notes": ["The cut breaks 4.1 Sr–Bi (3.46 Å) and 4.1 Sr–Sb (3.28 Å) bonds per nm², for the two new faces together.", "The slab's two sides differ, so its energy and stress are their means, and any pair of numbers is in the order of the terminations.", "The slab is bare and stoichiometric. A learned potential (PET-OMat) chose its cut.", "The values leave out spin–orbit coupling.", "The remaining notes are on the crystal's structure and ground state.", "Without spin–orbit coupling, the gap in r²SCAN+rVV10 of a compound of Pb, Bi or Po can be far wider than the real one, as it is in PbTe and Bi₂Te₃.", "With spin–orbit coupling a gap in r²SCAN+rVV10 is usually too narrow, so it needn't be nearer the real one than the gap without."], "caution": "Some of these results are doubtful; see the notes after them.", "structure": {"cell": {"a": 4.967, "c": 17.503}, "sites": [["Sr", "2a", 0, 0, 0], ["Sr", "2a", 0, 0, 0.3391], ["Sr", "4b", 0, 0.5, 0.1612], ["Bi", "2a", 0, 0, 0.8021], ["Sb", "2a", 0, 0, 0.5263], ["O", "2a", 0, 0, 0.1493]], "relaxed_in": "r²SCAN+rVV10", "starting_structure": "a calculated one, made by putting other elements into a structure from the Materials Project or the Crystallography Open Database and relaxing it with the learned potential PET-OMat", "slab": {"atoms": 21, "thickness_A": 26.3, "surface_cell": {"a": 4.97, "b": 4.97, "gamma": 90.0}}}, "values": {"mean_surface_energy_J_per_m2": null, "ionisation_energy_eV": null, "electron_affinity_eV": null}, "ground_state": {"method": "r²SCAN+rVV10", "program": "dft", "energy_above_hull_meV_per_atom": 0, "magnetic_order": "none"}, "notes_on_the_results": {"notes": ["As cut, the slab has an electric field inside, from a polar cut or from charge that passes between its sides, and it wasn't relaxed. Another termination of this face needn't have one. Such a field tilts a slab's levels, and makes its energy depend on its thickness. So its figures are unreliable, and none is given as a value."], "on_the_method": {"known_error": "None applies, since it gives no value."}}, "run_times": {"this_property": ["The learned potential PET-OMat, first guess at the structure, which DFT may not use (7 atoms): 6 s on 4 vCPUs (AMD EPYC).", "The learned potential PET-OMat, screening and relaxations of candidate slabs, 4 runs (at most 128 atoms): from 42 s (1 face) to 2.6 min (13 faces) on 16 vCPUs (AMD EPYC), summing to 5.3 min.", "r²SCAN+rVV10 single point, 9 runs: from 8 s (7 atoms, 63 k-points) to 29 s (14 atoms, 96 k-points) on 4 vCPUs (AMD EPYC), summing to 2.9 min.", "r²SCAN+rVV10 single point, 20 runs: from 15 s (28 atoms, 9 k-points, cell with vacuum) to 3.7 min (56 atoms, 33 k-points, cell with vacuum) on 16 vCPUs, summing to 28 min.", "r²SCAN+rVV10 relaxation in a fixed cell, 8 runs (cell with vacuum): from 19 s (21 atoms, 8 k-points, 6 steps) to 2.8 min (70 atoms, 10 k-points, 8 steps) on 16 vCPUs, summing to 9.9 min.", "r²SCAN+rVV10 single point with band energies, 3 runs (cell with vacuum): from 52 s (42 atoms, 9 k-points, bands at 17 k-points) to 3.7 min (70 atoms, 12 k-points, bands at 13 k-points) on 16 vCPUs (AMD EPYC), summing to 5.9 min.", "r²SCAN+rVV10 single point with band energies, 2 runs (7 atoms, bands at 1 k-point): 6 s (64 k-points) and 7 s (75 k-points) on 4 vCPUs (AMD EPYC).", "HSE06 single point (7 atoms, 64 k-points): 12 s on 16 vCPUs (AMD EPYC).", "HSE06 single point (28 atoms, 4 k-points, cell with vacuum): 31 s on 16 vCPUs (AMD EPYC).", "Together these used 14 vCPU-hours.", "These runs were for 6 cuts of its faces together."]}}